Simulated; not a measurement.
{"formula": "CuAu6In2", "space_group": "P4_2/mnm", "property": "electric field gradients and quadrupole couplings", "method": {"name": "r²SCAN", "program": "dft", "known_error": "These runs use's own PAW data, which differ from the ground state's."}, "notes": ["The gradients are for atoms at rest. Vzz is the tensor's principal value of largest size. A coupling is the size of eQVzz/h, for the isotope's tabulated quadrupole moment Q (Stone, IAEA, INDC(NDS)-0833, 2021). A site's number counts its element's sites in the structure's order.", "Spin–orbit coupling is left out, which can move the gradients at and beside Au and In. In our tests it moved some heavy elements' by next to nothing, and Bi's in Bi₂Se₃ by over half."], "caution": "Some of these results are doubtful; see the notes after them.", "structure": {"cell": {"a": 8.798, "c": 4.099}, "sites": [["Cu", "2a", 0, 0, 0], ["Au", "4f", 0.3501, 0.3501, 0], ["Au", "8i", -0.0005, 0.6727, 0], ["In", "4g", 0.3267, 0.6733, 0]], "relaxed_in": "r²SCAN", "starting_structure": "a calculated one from the Alexandria database"}, "values": {"sites": {"Cu": {"Vzz_1e21_V_per_m2": -2.07, "asymmetry": 0.43, "isotope": "63Cu", "quadrupole_coupling_size_MHz": 11.0, "highest_NQR_line_MHz": 5.66}, "Au1": {"Vzz_1e21_V_per_m2": 7.04, "asymmetry": 0.33, "Vzz_axis": "at right angles to c", "isotope": "197Au", "quadrupole_coupling_size_MHz": 93.1, "highest_NQR_line_MHz": 47.3}, "Au2": {"Vzz_1e21_V_per_m2": 6.15, "asymmetry": 0.41, "Vzz_axis": "at right angles to c", "isotope": "197Au", "quadrupole_coupling_size_MHz": 81.3, "highest_NQR_line_MHz": 41.8}, "In": {"Vzz_1e21_V_per_m2": -2.56, "asymmetry": 0.98, "isotope": "115In", "quadrupole_coupling_size_MHz": 47.8, "highest_NQR_line_MHz": 7.31}}}, "ground_state": {"method": "r²SCAN", "program": "dft", "energy_above_hull_meV_per_atom": 23, "magnetic_order": "none"}, "notes_on_the_results": {"notes": ["By Löwdin's projections in the DFT code, Au1's d orbitals hold 9.71 electrons, and dxy + dx²−y² − (dxz + dyz)/2 − dz² is 0.00, with z along the axis of Vzz; Au2's d orbitals hold 9.73 electrons, and dxy + dx²−y² − (dxz + dyz)/2 − dz² is +0.02, with z along the axis of Vzz. These counts move charge from anions to cations, so they compare only between sites with like neighbours, and to about 0.03 electron. A positive imbalance makes Vzz more positive, but uneven p orbitals, which aren't counted, often outweigh it.", "The gradient at Au1 and Au2 is less sure than the known error says. Those of linear gold(I) were 11 to 38% too small, and those of square-planar gold(III) up to 1.9 mm/s off, most of all where the measured one is near zero.", "At Cu and In, a coarser mesh of k-points may change the gradient by up to a quarter, or by 0.04 × 10²¹ V/m² where it is small.", "Where the asymmetry is near 1, Vzz's sign and axis say little."]}, "run_times": {"this_property": ["r²SCAN single point with electric field gradients (18 atoms, 550 k-points): 2.6 min on 4 vCPUs (Intel Xeon).", "r²SCAN single point with electric field gradients on a coarser k-mesh as a check (18 atoms, 256 k-points): 40 s on 4 vCPUs (Intel Xeon).", "r²SCAN single point (18 atoms, 256 k-points): 1.8 min on 4 vCPUs (Intel Xeon).", "Together these used 20 vCPU-minutes."]}}